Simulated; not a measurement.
{"material": "amorphous Sr₀.₉Zn₀.₁O₀.₈₆N₀.₁ on monolayer WS₂", "family": "amorphous insulators on monolayer channels", "design": {"channel": "WS2", "host": "Sr", "guest": "Zn", "share": 0.1, "nitrogen": 0.1}, "what": "one periodic stack of amorphous Sr₀.₉Zn₀.₁O₀.₈₆N₀.₁ and monolayer WS₂, with two interfaces", "formula": "Sr53W12Zn6H8N6O54S24", "method": "A stack is periodic, with one perfect trigonal prismatic sheet of 12 formula units between the two faces of a film of the insulator. The film was melted and quenched alone by the learned potential PET-MAD, with every mass set to 25 u, and four hydrogens on each face, which extra anions balance (two H₂O in an oxide). Restraints kept it within 21 Å, the anions apart, and each hydrogen on an anion near its face. That potential, with D3's dispersion, laid the sheet on the film and set the stack's height. Then r²SCAN+rVV10 relaxed its atoms for up to about eight steps at Γ, and r²SCAN at one other k-point lined up the sheet and the film's middle by the potentials at their atoms. The insulator's edges are medians over 6 cells of the glass alone, which PET-MAD quenched and r²SCAN relaxed. They are from PBE0 with 1/ε∞ of exact exchange, in one snapshot of PET-MAD's zero-point and 300 K vibrations. The sheet is cut from the 2H crystal, as r²SCAN+rVV10 relaxes that. Its edges are the free sheet's in HSE06, each moved as spin–orbit coupling moves r²SCAN's. The code is our DFT code, but for the crystal, the spin–orbit shifts and the glass's ε∞, which are VASP's.", "check_against_measurements": {"summary": "This method failed its check, against 20 barriers for holes by photoemission on MoS₂ and WS₂ of one or more layers. A change of insulator was 1.31 eV off (root mean square), where 0.5 was allowed and predicting no change gives 1.28. The values were 1.0 eV off, and the worst, one each of TiO₂ and ZnO, 2.5 eV. Three changes of channel on silica were 0.95 eV off, against 0.57. Six conduction edges by internal photoemission were from 0.4 eV too low to 1.4 eV too high. These figures are from before hydrogen was tethered to the anions in the melt. The channel's gap, which the barrier for electrons subtracts, is unchecked, as are the density, the permittivity and the bonds.", "properties": {}}, "caveats": ["The barriers rest on the dipoles of the film's faces, which the potential and the assumed amount of hydrogen set, and the standard errors leave that out. The potential feels no long-range field, and nothing keeps a film unpolarised. So a stack's barriers are for the film's middle, between faces whose own can differ by 2 eV. An insulator that is grown on a sheet may meet it quite differently, and its screening of the sheet's gap isn't included.", "A stack has a gap if r²SCAN gives it over 0.3 eV at its one k-point. The others are averaged in, and the mean is unsound if they are the majority.", "By our own rule, a cell is partly crystallised if its cations' strongest Bragg peak is over half a perfect crystal's. Glassy ones have 0.15 to 0.4 of it, and some lie between.", "The hybrid's gaps of these glasses can miss those of real films by about 2 eV either way. Silica's is 9.9 eV against a measured 8.9 (Afanas'ev and Stesmans, 2000).", "The quick quench leaves defects in some films, such as molecules of water, or silicon with under four anions."], "this_stack": {"electron_barrier_ev": null, "hole_barrier_ev": null, "r2scan_gap_at_one_k_point_ev": 0.016}, "mean_of_all_stacks": {"electron_barrier_ev": null, "hole_barrier_ev": null, "percent_with_a_gap": 6.25}, "partly_crystallised": false, "strongest_bragg_peak_of_the_cations": 0.351, "closest_pair_across_without_hydrogen": {"atoms": "S–O", "angstrom": 2.45}, "hydrogens_on_no_anion": 0, "quench_ps": 15.6, "structure_from_learned_potential": {"lattice_angstrom": [[10.97, 0.0, 0.0], [-5.485, 9.5, 0.0], [0.0, 0.0, 27.641]], "sites_fractional": [["W", 0.1095, 0.6651, 0.0609], ["S", 0.7759, 0.3317, 0.0052], ["S", 0.7769, 0.3329, 0.1179], ["W", 0.2747, 0.997, 0.0616], ["S", 0.9439, 0.6653, 0.0038], ["S", 0.9437, 0.6664, 0.1176], ["W", 0.11, 0.164, 0.0611], ["S", 0.7765, 0.831, 0.0039], ["S", 0.7766, 0.8317, 0.1161], ["W", 0.2767, 0.4977, 0.0601], ["S", 0.9434, 0.1655, 0.0044], ["S", 0.9432, 0.1643, 0.117], ["W", 0.4426, 0.8306, 0.0603], ["S", 0.1092, 0.498, 0.0043], ["S", 0.1108, 0.4984, 0.1171], ["W", 0.4421, 0.3319, 0.0607], ["S", 0.1101, 0.9986, 0.0052], ["S", 0.1094, 0.9986, 0.1189], ["W", 0.6081, 0.6643, 0.0602], ["S", 0.2746, 0.3295, 0.0036], ["S", 0.276, 0.3317, 0.1171], ["W", 0.7753, 0.9981, 0.0601], ["S", 0.4423, 0.6639, 0.0032], ["S", 0.4428, 0.6648, 0.1166], ["W", 0.6112, 0.1652, 0.0613], ["S", 0.2758, 0.8322, 0.0042], ["S", 0.2767, 0.8314, 0.1176], ["W", 0.7773, 0.4994, 0.0611], ["S", 0.4437, 0.164, 0.0054], ["S", 0.4429, 0.1654, 0.1166], ["W", 0.9439, 0.8313, 0.0606], ["S", 0.609, 0.4975, 0.0044], ["S", 0.6091, 0.4991, 0.1169], ["W", 0.9427, 0.3317, 0.0613], ["S", 0.6084, 0.9984, 0.0038], ["S", 0.6087, 0.9967, 0.1168], ["Sr", 0.7744, 0.9919, 0.2107], ["Sr", 0.3529, 0.5005, 0.3523], ["O", 0.1206, 0.3951, 0.5156], ["Zn", 0.211, 0.3158, 0.5561], ["O", 0.7214, 0.1683, 0.8717], ["Sr", 0.9255, 0.3037, 0.6558], ["O", 0.5639, 0.8598, 0.2587], ["O", 0.351, 0.3043, 0.2909], ["Sr", 0.9492, 0.1654, 0.3428], ["Sr", 0.8787, 0.2016, 0.5322], ["Sr", 0.7439, 0.2367, 0.4139], ["O", 0.8833, 0.1386, 0.4503], ["Sr", 0.7377, 0.839, 0.3163], ["Sr", 0.2669, 0.4624, 0.6992], ["O", 0.2809, 0.6882, 0.3477], ["O", 0.2646, 0.7681, 0.5027], ["Sr", 0.7686, 0.9932, 0.9063], ["O", 0.0064, 0.9695, 0.3353], ["O", 0.5372, 0.6612, 0.6924], ["Sr", 0.7077, 0.3767, 0.8227], ["O", 0.8097, 0.8065, 0.2364], ["N", 0.5237, 0.8069, 0.8705], ["Sr", 0.1897, 0.5516, 0.4506], ["Sr", 0.2721, 0.9175, 0.7815], ["O", 0.7426, 0.4801, 0.901], ["Sr", 0.2664, 0.1087, 0.3492], ["N", 0.2289, 0.8143, 0.8682], ["O", 0.7821, 0.3305, 0.3302], ["O", 0.4868, 0.1401, 0.8026], ["N", 0.3023, 0.6802, 0.7717], ["Sr", 0.319, 0.1795, 0.6383], ["O", 0.6772, 0.3693, 0.4737], ["Sr", 0.0849, 0.8142, 0.6572], ["O", 0.0179, 0.7321, 0.5737], ["Sr", 0.593, 0.6025, 0.8863], ["O", 0.0411, 0.3085, 0.74], ["Sr", 0.8793, 0.5872, 0.4983], ["O", 0.3954, 0.3643, 0.5327], ["Zn", 0.3387, 0.7392, 0.8383], ["O", 0.3928, 0.3525, 0.4089], ["O", 0.3482, 0.4302, 0.8704], ["Sr", 0.3773, 0.7822, 0.6849], ["Sr", 0.9766, 0.8267, 0.4072], ["O", 0.6381, 0.5663, 0.8041], ["Sr", 0.1608, 0.4307, 0.816], ["O", 0.7124, 0.0054, 0.364], ["Sr", 0.5672, 0.7664, 0.7792], ["O", 0.7982, 0.7564, 0.4661], ["Sr", 0.6891, 0.901, 0.4409], ["O", 0.615, 0.123, 0.2242], ["Sr", 0.8094, 0.1741, 0.7821], ["O", 0.7661, 0.345, 0.7328], ["N", 0.1753, 0.3185, 0.6258], ["O", 0.4097, 0.0818, 0.5755], ["Sr", 0.5483, 0.5384, 0.4708], ["Sr", 0.3215, 0.8537, 0.4138], ["Sr", 0.1727, 0.2847, 0.2321], ["Sr", 0.5642, 0.0454, 0.315], ["Sr", 0.4263, 0.2001, 0.4594], ["O", 0.8234, 0.0674, 0.6141], ["O", 0.3019, 0.9664, 0.6954], ["Sr", 0.9166, 0.3629, 0.9037], ["Sr", 0.1528, 0.5888, 0.5756], ["O", 0.1856, 0.0059, 0.4423], ["N", 0.4838, 0.1084, 0.3899], ["O", 0.0219, 0.6363, 0.4226], ["Sr", 0.0934, 0.1172, 0.7303], ["Zn", 0.0262, 0.1202, 0.6108], ["Zn", 0.1969, 0.2717, 0.8993], ["Sr", 0.7655, 0.8964, 0.6815], ["O", 0.1773, 0.0891, 0.1981], ["Sr", 0.307, 0.7539, 0.2656], ["O", 0.1149, 0.5852, 0.6643], ["Sr", 0.585, 0.386, 0.341], ["Sr", 0.879, 0.7604, 0.7937], ["O", 0.8458, 0.9645, 0.7712], ["O", 0.6402, 0.94, 0.5234], ["O", 0.3441, 0.3017, 0.7311], ["O", 0.8584, 0.8539, 0.8715], ["O", 0.0173, 0.6268, 0.2623], ["O", 0.4138, 0.7326, 0.5924], ["O", 0.3141, 0.5437, 0.2257], ["O", 0.644, 0.4169, 0.2326], ["O", 0.3079, 0.1531, 0.9024], ["O", 0.8408, 0.3723, 0.5831], ["Sr", 0.4807, 0.0452, 0.8847], ["O", 0.8857, 0.6781, 0.7124], ["Sr", 0.0275, 0.5331, 0.348], ["Sr", 0.8292, 0.3415, 0.2459], ["O", 0.0609, 0.09, 0.5418], ["O", 0.6, 0.6014, 0.3277], ["Sr", 0.5915, 0.3202, 0.5589], ["O", 0.5596, 0.3695, 0.6437], ["O", 0.021, 0.9877, 0.6574], ["O", 0.9503, 0.4417, 0.8244], ["Sr", 0.6077, 0.4946, 0.7191], ["O", 0.1095, 0.3761, 0.3831], ["O", 0.611, 0.9863, 0.707], ["Sr", 0.0025, 0.5408, 0.7429], ["O", 0.1232, 0.0081, 0.8072], ["Sr", 0.4118, 0.1717, 0.2283], ["Sr", 0.5723, 0.604, 0.2397], ["Sr", 0.1942, 0.9357, 0.5297], ["Sr", 0.8267, 0.8583, 0.5457], ["O", 0.6965, 0.608, 0.565], ["Sr", 0.566, 0.9882, 0.5962], ["Sr", 0.0908, 0.918, 0.8979], ["O", 0.9366, 0.1983, 0.2558], ["O", 0.3104, 0.9769, 0.2831], ["Sr", 0.5407, 0.1614, 0.7113], ["Sr", 0.1244, 0.2108, 0.4546], ["Sr", 0.4819, 0.5494, 0.6023], ["Zn", 0.4437, 0.7808, 0.5174], ["Sr", 0.0531, 0.8928, 0.2536], ["O", 0.4493, 0.6876, 0.4557], ["Zn", 0.971, 0.0397, 0.8314], ["Sr", 0.8186, 0.5496, 0.6259], ["N", 0.0141, 0.1958, 0.8744], ["Sr", 0.3572, 0.2585, 0.8146], ["H", 0.9292, 0.618, 0.2518], ["H", 0.3095, 0.5718, 0.1931], ["H", 0.5717, 0.0204, 0.2276], ["H", 0.6723, 0.4395, 0.1993], ["H", 0.759, 0.5038, 0.9346], ["H", 0.2114, 0.7656, 0.9013], ["H", 0.3598, 0.199, 0.9312], ["H", 0.4837, 0.7789, 0.905]]}, "structure_after_r2scan": {"lattice_angstrom": [[10.97, 0.0, 0.0], [-5.485, 9.5, 0.0], [0.0, 0.0, 27.641]], "sites_fractional": [["W", 0.0843, 0.6624, 0.0612], ["S", 0.7547, 0.3322, 0.0029], ["S", 0.7545, 0.3317, 0.1193], ["W", 0.2435, 0.9932, 0.0617], ["S", 0.919, 0.6628, 0.0039], ["S", 0.9185, 0.6634, 0.1181], ["W", 0.0818, 0.1553, 0.0612], ["S", 0.7534, 0.8285, 0.0038], ["S", 0.7526, 0.8291, 0.1167], ["W", 0.256, 0.5004, 0.0603], ["S", 0.9192, 0.1646, 0.0042], ["S", 0.9187, 0.1643, 0.1169], ["W", 0.4202, 0.8266, 0.06], ["S", 0.0867, 0.4982, 0.0043], ["S", 0.0868, 0.4965, 0.1177], ["W", 0.4193, 0.3296, 0.0608], ["S", 0.0851, 0.997, 0.0029], ["S", 0.0868, 0.9987, 0.1206], ["W", 0.5829, 0.6656, 0.0602], ["S", 0.2501, 0.3266, 0.0045], ["S", 0.2504, 0.3283, 0.1168], ["W", 0.7499, 0.9954, 0.06], ["S", 0.419, 0.663, 0.0018], ["S", 0.42, 0.6644, 0.1179], ["W", 0.5957, 0.1647, 0.0608], ["S", 0.251, 0.8298, 0.0046], ["S", 0.2534, 0.8294, 0.1176], ["W", 0.7537, 0.495, 0.061], ["S", 0.4202, 0.1592, 0.006], ["S", 0.4205, 0.1605, 0.116], ["W", 0.9246, 0.8343, 0.0607], ["S", 0.5862, 0.4977, 0.0048], ["S", 0.5858, 0.4988, 0.1167], ["W", 0.917, 0.3322, 0.0609], ["S", 0.5848, 0.9947, 0.0025], ["S", 0.5844, 0.993, 0.1172], ["Sr", 0.772, 0.9957, 0.211], ["Sr", 0.3682, 0.5183, 0.3566], ["O", 0.1282, 0.3927, 0.5152], ["Zn", 0.2184, 0.3118, 0.5551], ["O", 0.7369, 0.1633, 0.8671], ["Sr", 0.933, 0.3054, 0.6559], ["O", 0.5656, 0.866, 0.2602], ["O", 0.3726, 0.3208, 0.291], ["Sr", 0.9466, 0.173, 0.3449], ["Sr", 0.8876, 0.2004, 0.5322], ["Sr", 0.7491, 0.241, 0.4158], ["O", 0.8888, 0.1422, 0.4487], ["Sr", 0.744, 0.8504, 0.3158], ["Sr", 0.2735, 0.4595, 0.6996], ["O", 0.2873, 0.6965, 0.3485], ["O", 0.274, 0.7688, 0.503], ["Sr", 0.7753, 0.9824, 0.9046], ["O", 0.0124, 0.9831, 0.335], ["O", 0.5453, 0.6583, 0.6917], ["Sr", 0.7204, 0.3755, 0.821], ["O", 0.8102, 0.8109, 0.2359], ["N", 0.5378, 0.799, 0.869], ["Sr", 0.1958, 0.5534, 0.4516], ["Sr", 0.2902, 0.9219, 0.7816], ["O", 0.6141, 0.3647, 0.8992], ["Sr", 0.2728, 0.1188, 0.3486], ["N", 0.264, 0.8346, 0.8699], ["O", 0.7869, 0.332, 0.3318], ["O", 0.4996, 0.1463, 0.8013], ["N", 0.3104, 0.6769, 0.7719], ["Sr", 0.33, 0.1775, 0.638], ["O", 0.6831, 0.375, 0.4725], ["Sr", 0.0951, 0.8118, 0.658], ["O", 0.0278, 0.7321, 0.5739], ["Sr", 0.5874, 0.5893, 0.8858], ["O", 0.0483, 0.3058, 0.7415], ["Sr", 0.8882, 0.5904, 0.4988], ["O", 0.4026, 0.3575, 0.5316], ["Zn", 0.3549, 0.7418, 0.838], ["O", 0.4014, 0.3543, 0.4093], ["O", 0.3475, 0.4296, 0.8687], ["Sr", 0.3884, 0.7802, 0.6847], ["Sr", 0.9823, 0.8292, 0.4052], ["O", 0.6472, 0.5611, 0.8047], ["Sr", 0.1632, 0.4311, 0.8173], ["O", 0.7074, 0.0086, 0.3652], ["Sr", 0.5782, 0.7636, 0.7783], ["O", 0.8091, 0.7598, 0.4659], ["Sr", 0.6956, 0.9004, 0.4406], ["O", 0.621, 0.1322, 0.2233], ["Sr", 0.8044, 0.1535, 0.7792], ["O", 0.7785, 0.3407, 0.7339], ["N", 0.1866, 0.317, 0.6252], ["O", 0.4199, 0.0829, 0.5733], ["Sr", 0.5615, 0.5417, 0.4722], ["Sr", 0.3201, 0.8552, 0.4149], ["Sr", 0.1765, 0.291, 0.2376], ["Sr", 0.5649, 0.0504, 0.3142], ["Sr", 0.4307, 0.2047, 0.4624], ["O", 0.8292, 0.0678, 0.615], ["O", 0.3156, 0.9644, 0.6941], ["Sr", 0.9257, 0.3458, 0.9049], ["Sr", 0.1603, 0.588, 0.5758], ["O", 0.1974, 0.0079, 0.4392], ["N", 0.4893, 0.1137, 0.3906], ["O", 0.0332, 0.6436, 0.4232], ["Sr", 0.1019, 0.1137, 0.7304], ["Zn", 0.0334, 0.1189, 0.6117], ["Zn", 0.2042, 0.2686, 0.9002], ["Sr", 0.7736, 0.8943, 0.681], ["O", 0.1846, 0.1028, 0.1995], ["Sr", 0.3073, 0.7583, 0.2663], ["O", 0.1221, 0.5838, 0.6646], ["Sr", 0.5934, 0.395, 0.3463], ["Sr", 0.8903, 0.7577, 0.7937], ["O", 0.8556, 0.9565, 0.7714], ["O", 0.6492, 0.9355, 0.5229], ["O", 0.3536, 0.2976, 0.7281], ["O", 0.8753, 0.848, 0.8727], ["O", 0.0205, 0.6334, 0.2642], ["O", 0.4223, 0.7294, 0.5925], ["O", 0.3165, 0.5467, 0.2287], ["O", 0.6557, 0.4297, 0.2292], ["O", 0.3144, 0.1615, 0.8997], ["O", 0.8537, 0.3749, 0.582], ["Sr", 0.5016, 0.0736, 0.885], ["O", 0.8927, 0.6726, 0.7122], ["Sr", 0.0349, 0.537, 0.3489], ["Sr", 0.8339, 0.3493, 0.2469], ["O", 0.0659, 0.0894, 0.5411], ["O", 0.6151, 0.6143, 0.3321], ["Sr", 0.605, 0.322, 0.559], ["O", 0.5714, 0.368, 0.6432], ["O", 0.0288, 0.9846, 0.6576], ["O", 0.9658, 0.4651, 0.8317], ["Sr", 0.6174, 0.4932, 0.7185], ["O", 0.1198, 0.3819, 0.3832], ["O", 0.6207, 0.9798, 0.7142], ["Sr", 0.0119, 0.5386, 0.7437], ["O", 0.1352, 0.0054, 0.8065], ["Sr", 0.4211, 0.1856, 0.2283], ["Sr", 0.5723, 0.6011, 0.2445], ["Sr", 0.2009, 0.9342, 0.5293], ["Sr", 0.834, 0.8573, 0.5463], ["O", 0.704, 0.6038, 0.5627], ["Sr", 0.5715, 0.9864, 0.594], ["Sr", 0.1121, 0.9259, 0.8973], ["O", 0.9355, 0.2005, 0.2571], ["O", 0.3149, 0.986, 0.2825], ["Sr", 0.5517, 0.1604, 0.7116], ["Sr", 0.1298, 0.2142, 0.4528], ["Sr", 0.4903, 0.546, 0.6023], ["Zn", 0.4512, 0.7747, 0.5167], ["Sr", 0.0573, 0.8998, 0.2531], ["O", 0.4555, 0.6837, 0.4539], ["Zn", 0.9833, 0.0366, 0.8313], ["Sr", 0.8294, 0.5511, 0.6252], ["N", 0.0204, 0.188, 0.8758], ["Sr", 0.3715, 0.2667, 0.8127], ["H", 0.9307, 0.6242, 0.2555], ["H", 0.3151, 0.5776, 0.1961], ["H", 0.569, 0.0295, 0.225], ["H", 0.6988, 0.4707, 0.1984], ["H", 0.6385, 0.3755, 0.9329], ["H", 0.2483, 0.7846, 0.9028], ["H", 0.4044, 0.2377, 0.9113], ["H", 0.4994, 0.7955, 0.9036]]}, "definitions": "The barrier for holes is the channel's valence edge less the insulator's, and that for electrons is the insulator's conduction edge less the channel's. By our own rule, the glass's valence edge passes over one filled level for every 20 anions, which in oxides usually puts it 0.2 to 0.7 eV under the highest, and with nitrogen can put it further. Its conduction edge passes over up to as many empty levels that are spread over fewer than ten atoms.", "notes_on_the_results": {"why_null": "Most of this design's stacks have no gap, so charge can cross their interfaces and pin the line-up. The mean barriers are left null, as are those of each stack with no gap."}, "run_times": ["r²SCAN and HSE06 on the channel in our DFT code, 2 runs (3 to 12 atoms): 22 to 28 s each on 16 vCPUs (AMD EPYC, Intel Xeon).", "melt, quench and vibrations of the glass with PET-MAD, 6 runs (104 atoms): 2,010 to 2,328 s each on 4 vCPUs (AMD EPYC).", "r²SCAN relaxation of the glass in our DFT code, 6 runs (104 atoms): 210 to 1,118 s each on 16 vCPUs (AMD EPYC, Intel Xeon).", "levels of the glass in our DFT code, once with HSE06 and twice with dielectric-dependent PBE0, 6 runs (104 atoms): 412 to 640 s each on 16 vCPUs (AMD EPYC, Intel Xeon).", "melt and quench of the film with PET-MAD, 16 runs (127 atoms): 1,657 to 3,925 s each on 4 vCPUs (AMD EPYC).", "relaxation of the sheet on the film with PET-MAD and D3, 16 runs (163 atoms): 245 to 634 s each on 4 vCPUs (AMD EPYC).", "r²SCAN+rVV10 relaxation of the stack in our DFT code, 16 runs (163 atoms): 104 to 286 s each on 16 vCPUs (AMD EPYC, Intel Xeon)."]}